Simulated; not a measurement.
{"series": "Sb on Nb's site in different crystals", "what_changes": "the host, in order of its band gap", "about": "These values are gathered from the members' own records, and the series may have further members that aren't given here. A pair of members is compared in the methods that have both. The methods disagree on it if two put it in opposite orders, each by more than any stated margin, and it's otherwise too close to tell if one is within that margin. Signs are counted likewise. A percentage is null where the mean size is within the margin. Agreement between methods doesn't show that they're right.", "quantities": [{"quantity": "the acceptor level, at which it turns negative, in eV above the valence-band top", "methods_and_checks": ["Each member is one guest atom in a supercell at one k-point, corrected for the cell's size, and usually by a larger cell in r²SCAN, which in narrow gaps has four. With VASP its structures were searched for in PBEsol and relaxed in r²SCAN, with rVV10 where that is named. The hybrids HSE06 and DD-RSH-CAM, in our DFT code, start mainly from those and from each other's, and r²SCAN's levels are set against HSE06's band edges, so the three aren't independent. Spin–orbit coupling is left out. Where an element has several sites, members may be on different ones. A value that isn't settled is left out, and the members' own records have further doubts. On 104 measured levels r²SCAN was 14% of the gap off on average, which passed our mark. It missed on 3d metals on a site and in Ge. On 105 measured levels HSE06 was 13% of the gap off on average, which passed our mark. It missed on 3d metals on a site, on interstitials and in Ge. On 98 measured levels DD-RSH-CAM was 16% of the gap off on average, which passed our mark. It missed on 3d metals on a site, on interstitials, in Ge, on single acceptors, on interstitial hydrogen and on 3d metals. The tests of the method as it's run here weren't blind: the calculation, and our rules for which values count, were refined after results on those cases had been seen, though nothing was fitted to them. In earlier blind tests against measurement, all three passed our mark on hydrogen and missed it on single donors, and r²SCAN passed it on 3d metals and missed it on single acceptors. A level in the gap is never negative, so the tally of signs says nothing here."], "members": [{"member": "Nb2O5 (C2/c)", "note": "It is (0/−2) in r²SCAN. It isn't settled in HSE06 and DD-RSH-CAM.", "r²SCAN": 3.82}, {"member": "LiNbO3 (R3c)", "note": "It is (0/−2) in each method. It has no larger supercell.", "r²SCAN": 4.28, "HSE06": 4.33, "DD-RSH-CAM": 5.14}]}, {"quantity": "formation energy from the elements at 0 K, with the Fermi level in mid-gap, in eV", "methods_and_checks": ["The guest comes from its element at 0 K, and any atom that it replaces returns to its own, so no compound limits their chemical potentials. The Fermi level is in the middle of HSE06's gap, and each method has its own lowest charge there. The elements have r²SCAN's structures and magnetic orders in each method, but for weak moments and moves worth under 0.05 eV, and any change that r²SCAN found in a larger supercell is added in each. Unless it's noted otherwise, the r²SCAN and rev-vdW-DF2 values are VASP's, shifted by our DFT code's difference from it on single points in r²SCAN. The HSE06 value comes from the same code and supercells as its levels, with no dispersion forces. The rev-vdW-DF2 value comes from single points in VASP on r²SCAN's structures and spins, at each charge within 0.5 eV of the lowest in r²SCAN. HSE06's and rev-vdW-DF2's formation energies haven't been checked against measurements."], "members": [{"member": "Nb2O5 (C2/c)", "note": "HSE06's value rests on elemental Nb, and a hybrid is poorly suited to a metal with partly filled d bands. The shift of VASP's values is 0.77 eV upwards.", "r²SCAN": 5.07, "HSE06": 5.12, "rev-vdW-DF2": 5.14}, {"member": "LiNbO3 (R3c)", "note": "HSE06's value rests on elemental Nb, and a hybrid is poorly suited to a metal with partly filled d bands. The shift of VASP's values is 0.75 eV upwards. It has no larger supercell.", "r²SCAN": 4.92, "HSE06": 4.97, "rev-vdW-DF2": 5.0}], "agreement": {"margin": 0.1, "all methods": {"on_each_member's_sign": {"agree": 2, "disagree": 0}, "on_each_pair's_order": {"agree": 1, "disagree": 0}}, "HSE06 against r²SCAN": {"on_each_member's_sign": {"agree": 2, "disagree": 0}, "on_each_pair's_order": {"agree": 1, "disagree": 0}, "mean_difference": 0.05, "mean_absolute_difference_as_percent_of_the_mean_size": 1.0, "mean_absolute_difference_in_changes_between_members_as_percent_of_their_mean_size": 0.0}, "rev-vdW-DF2 against r²SCAN": {"on_each_member's_sign": {"agree": 2, "disagree": 0}, "on_each_pair's_order": {"agree": 1, "disagree": 0}, "mean_difference": 0.075, "mean_absolute_difference_as_percent_of_the_mean_size": 1.5, "mean_absolute_difference_in_changes_between_members_as_percent_of_their_mean_size": 6.7}}}]}